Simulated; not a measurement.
{"material": "amorphous SiO₂/largely crystalline HfO₂ with an oxide layer of 75% Zr and 25% Ta", "family": "dipole layers between amorphous silica and largely crystalline hafnia", "design": {"dopant": "Zr", "codopant": "Ta", "share": 25}, "added_cations_1e14_per_cm2": {"Ta": 1.81, "Zr": 5.44}, "method": "Learned potentials made this structure. NEP89 quenched the two films, and PET-MAD relaxed them, and then, with every mass set to 25 u, melted the middle of the stack at 5000 K, held it at 3200 K for 4.5 ps, cooled it to 1400 K in 9 ps and then to 100 K, and relaxed it. r²SCAN at 500 eV (PAW, Γ point, dipole correction) then relaxed it for up to 12 steps, towards 0.12 eV/Å. Atoms tagged 0 stayed where the potentials put them, and those tagged 2 moved as one body. The undoped stacks' and crystalline oxides' values were calculated beforehand in the DFT code, with the same PAW files. A threshold shift is the vacuum step of a blank, which is the same stack with a layer of HfO₂, less this stack's.", "check_against_measurements": "This method missed its check: for six elements, differences between mean shifts were 0.32 V off, where 0.25 was allowed and predicting no change gives 0.44. That supports a large change's direction, and not its size. The other quantities are unchecked. No measured shift was compared for Zr.", "limits": "There is no silicon channel, gate metal or fixed charge, and the layer was put at the interface by hand. The potentials have no explicit long-range electrostatics. PET-MAD's energies favour large dipoles more than r²SCAN's do, so it probably exaggerates differences between layers. The slab's free faces can set its gap. The melt's height is fixed by an assumed volume for each oxide, which the added thickness mostly repeats.", "note": "This is one small glass. Its step scatters from glass to glass by 0.6 to 1.2 V, depending on the layer, so only the mean of many is a prediction. A state's shares are as the DFT code divides it among the atoms, and another division would give other shares.", "zero_of_the_shifts": "The blank only adds HfO₂ to HfO₂, which should shift nothing, yet its vacuum step lies 0.26 ± 0.05 V from that of the stack with no layer, for an unknown cause. So the zero of these shifts is unsure by about that much, and those from the blank were mostly more negative than the measured ones. This layer's mean shift is negative from the blank and positive from the stack with no layer, so the calculation doesn't show which way it moves a threshold.", "threshold_shift_of_all_cells_V": {"mean": -0.126, "standard_error": 0.059, "cells": 127, "mean_from_the_stack_with_no_layer": 0.139}, "r2SCAN": {"vacuum_step_hafnia_less_silica_eV": -2.119, "slab_gap_eV": 4.138, "highest_filled_state_shares": {"O": 0.96, "Si": 0.02, "Hf": 0.01, "Zr": 0.02, "Ta": 0.0}, "lowest_empty_state_shares": {"O": 0.35, "Si": 0.0, "Hf": 0.15, "Zr": 0.21, "Ta": 0.29}, "threshold_shift_V": 0.549, "largest_force_left_eV_per_angstrom": 0.06, "dopants": {"Ta": {"effective_coordination_number": 5.19, "oxygen_bond_angstrom": 1.95, "share_of_its_oxygens_on_Si": 0.09, "share_of_its_oxygens_on_Hf": 0.45}, "Zr": {"effective_coordination_number": 4.87, "oxygen_bond_angstrom": 2.045, "share_of_its_oxygens_on_Si": 0.27, "share_of_its_oxygens_on_Hf": 0.54}}, "Si_O_Si_bridges": 43, "oxygens_on_one_Si": 10, "O_O_bonds": 0}, "structure_from_the_learned_potentials": {"cell_angstrom": [10.5, 10.5, 29.0], "elements": "O Si Si O O Si Si O O Si O O O O O O Si Si O O O O O Si O O O O O Si O O Si Si Si O O O O O Si O Si O O Si O Si O O O O O O Si Si Si O Si O Si O O O O O Si Si Si O O O O O O O Hf O O Hf Hf O Hf O Hf O O Hf O O O Hf O O Hf O Hf O O Hf O O O O Hf O O O Hf Hf O O O Hf O Hf O Hf O O O Hf O Hf O Hf O O O Hf O O Hf O O Hf O Hf O O O Hf O O Zr O O O O Ta Zr Ta O Zr O O O O O O O O O Zr O O Zr Zr O", "tags": "0111011010010010000011001111000001011000110100110100011000110100110110001221211212112121121222211112112222122112222121112112211212111221221121221111111111111111111111111", "positions_angstrom": [[3.617, 1.126, 7.189], [9.55, 1.988, 11.625], [6.738, 1.623, 10.657], [7.458, 0.704, 9.549], [2.63, 7.328, 5.362], [6.281, 6.34, 12.274], [3.844, 1.442, 11.213], [6.095, 4.151, 5.599], [7.827, 5.934, 12.411], [1.507, 3.139, 5.985], [9.418, 0.23, 5.816], [9.625, 7.877, 10.539], [2.141, 4.634, 5.746], [0.182, 6.115, 5.808], [6.199, 2.984, 9.966], [10.441, 2.784, 5.653], [6.279, 2.517, 5.79], [1.749, 6.162, 6.138], [7.219, 9.412, 6.668], [8.988, 1.961, 7.739], [10.232, 3.417, 11.708], [7.878, 2.0, 11.778], [2.459, 2.173, 5.088], [8.832, 9.543, 6.769], [3.935, 2.75, 12.169], [3.773, 8.687, 10.49], [5.284, 5.06, 12.126], [1.289, 8.798, 11.897], [9.32, 8.074, 6.373], [2.61, 7.685, 8.458], [4.846, 8.746, 6.129], [6.202, 2.205, 7.388], [6.778, 5.261, 6.59], [9.458, 10.429, 13.753], [9.443, 6.507, 6.744], [9.892, 1.286, 10.187], [5.391, 0.882, 11.155], [1.699, 2.822, 7.58], [9.465, 6.393, 8.376], [7.808, 2.2, 5.338], [10.283, 8.183, 11.981], [5.901, 7.176, 10.93], [3.26, 8.761, 5.906], [0.668, 5.74, 10.355], [5.09, 1.649, 5.073], [9.194, 1.832, 6.114], [3.114, 1.704, 9.76], [2.875, 9.151, 11.827], [9.324, 9.931, 8.267], [0.636, 2.64, 15.64], [3.969, 6.852, 8.772], [2.619, 8.9, 7.383], [6.53, 4.688, 8.09], [9.29, 9.16, 12.781], [4.124, 4.218, 12.858], [3.077, 2.262, 8.216], [6.088, 8.315, 7.035], [6.265, 6.781, 6.545], [0.043, 6.978, 9.526], [8.513, 7.656, 15.337], [3.602, 1.123, 5.558], [1.326, 8.045, 9.403], [8.343, 5.433, 6.245], [1.749, 6.509, 7.746], [10.128, 1.131, 12.878], [0.082, 4.846, 14.17], [5.746, 3.326, 8.467], [8.954, 0.854, 8.941], [4.959, 7.752, 9.784], [5.972, 8.356, 8.668], [3.092, 10.142, 5.055], [4.138, 3.494, 8.316], [0.924, 1.358, 18.097], [0.044, 7.834, 21.921], [0.093, 9.585, 23.876], [1.261, 4.128, 18.168], [1.459, 9.584, 22.401], [1.057, 9.643, 17.133], [3.743, 9.433, 17.13], [6.708, 2.577, 22.42], [0.098, 4.358, 19.819], [5.296, 0.832, 21.931], [7.798, 2.043, 18.473], [6.551, 2.43, 20.216], [9.299, 4.328, 23.512], [10.32, 6.792, 12.832], [8.151, 9.581, 23.941], [2.501, 2.566, 18.613], [1.3, 2.578, 20.328], [7.819, 4.327, 22.133], [9.352, 2.765, 19.564], [6.708, 6.078, 22.419], [2.894, 9.582, 23.935], [8.153, 6.081, 23.941], [1.458, 2.583, 22.398], [9.221, 5.787, 19.473], [5.65, 7.869, 19.617], [4.411, 7.066, 15.812], [3.205, 0.419, 19.352], [6.711, 9.579, 22.415], [8.279, 2.126, 16.608], [0.883, 9.495, 20.094], [5.338, 2.577, 23.892], [5.292, 4.326, 21.933], [1.457, 6.084, 22.401], [2.574, 7.834, 22.117], [6.344, 6.065, 20.227], [7.822, 7.829, 22.128], [9.298, 7.83, 23.511], [5.642, 4.238, 19.614], [4.654, 4.644, 17.879], [5.293, 7.823, 21.932], [8.152, 2.577, 23.945], [9.3, 0.83, 23.51], [5.338, 6.075, 23.892], [1.307, 0.862, 16.059], [0.042, 4.332, 21.92], [2.462, 9.097, 18.606], [8.017, 0.412, 14.24], [3.486, 8.472, 13.157], [0.095, 2.583, 23.877], [5.04, 0.9, 19.865], [1.162, 6.047, 20.355], [4.041, 4.331, 23.513], [5.337, 9.579, 23.882], [10.394, 8.141, 16.457], [9.147, 7.924, 18.129], [2.576, 0.831, 22.115], [7.253, 4.181, 18.39], [4.041, 7.83, 23.513], [3.77, 7.839, 19.398], [5.762, 1.007, 17.931], [10.415, 0.91, 19.761], [2.572, 4.336, 22.117], [0.094, 6.081, 23.878], [10.412, 7.532, 19.694], [0.047, 0.837, 21.919], [4.042, 0.83, 23.512], [9.661, 5.732, 16.526], [4.118, 2.826, 19.78], [7.824, 0.83, 22.125], [8.795, 5.806, 14.16], [2.895, 2.582, 23.928], [2.895, 6.084, 23.932], [6.442, 7.831, 15.48], [2.727, 5.003, 15.991], [4.666, 4.202, 14.418], [2.678, 4.911, 12.73], [2.944, 0.133, 15.059], [4.592, 5.192, 16.053], [3.121, 8.536, 15.088], [4.634, 0.583, 16.284], [2.979, 0.268, 11.894], [0.814, 4.533, 16.029], [8.714, 0.359, 19.044], [1.432, 7.556, 15.331], [3.177, 1.834, 16.863], [1.16, 7.48, 18.167], [5.564, 1.845, 15.28], [10.407, 10.1, 15.046], [6.621, 5.711, 16.048], [6.523, 7.592, 17.806], [6.189, 9.687, 20.242], [7.998, 6.08, 17.738], [6.08, 7.222, 13.642], [5.487, 9.598, 15.369], [0.783, 5.02, 12.182], [7.483, 2.222, 14.848], [8.038, 3.997, 14.323]]}, "structure_after_r2SCAN": {"cell_angstrom": [10.5, 10.5, 29.0], "elements": "O Si Si O O Si Si O O Si O O O O O O Si Si O O O O O Si O O O O O Si O O Si Si Si O O O O O Si O Si O O Si O Si O O O O O O Si Si Si O Si O Si O O O O O Si Si Si O O O O O O O Hf O O Hf Hf O Hf O Hf O O Hf O O O Hf O O Hf O Hf O O Hf O O O O Hf O O O Hf Hf O O O Hf O Hf O Hf O O O Hf O Hf O Hf O O O Hf O O Hf O O Hf O Hf O O O Hf O O Zr O O O O Ta Zr Ta O Zr O O O O O O O O O Zr O O Zr Zr O", "tags": "0111011010010010000011001111000001011000110100110100011000110100110110001221211212112121121222211112112222122112222121112112211212111221221121221111111111111111111111111", "positions_angstrom": [[3.617, 1.126, 7.189], [9.443, 1.884, 11.646], [6.662, 1.569, 10.618], [7.396, 0.681, 9.498], [2.63, 7.328, 5.362], [6.146, 6.117, 12.192], [3.745, 1.316, 11.18], [6.095, 4.151, 5.599], [7.694, 5.699, 12.255], [1.507, 3.139, 5.985], [9.418, 0.23, 5.816], [9.579, 7.83, 10.493], [2.141, 4.634, 5.746], [0.182, 6.115, 5.808], [6.16, 2.956, 9.967], [10.441, 2.784, 5.653], [6.279, 2.517, 5.79], [1.749, 6.162, 6.138], [7.219, 9.412, 6.668], [8.988, 1.961, 7.739], [10.148, 3.304, 11.722], [7.777, 1.929, 11.763], [2.459, 2.173, 5.088], [8.832, 9.543, 6.769], [3.743, 2.605, 12.156], [3.735, 8.618, 10.522], [5.125, 4.863, 12.05], [1.147, 8.727, 11.947], [9.32, 8.074, 6.373], [2.61, 7.685, 8.458], [4.846, 8.746, 6.129], [6.202, 2.205, 7.388], [6.778, 5.261, 6.59], [9.152, 10.296, 13.698], [9.443, 6.507, 6.744], [9.818, 1.209, 10.212], [5.314, 0.828, 11.121], [1.699, 2.822, 7.58], [9.465, 6.393, 8.376], [7.808, 2.2, 5.338], [10.139, 8.096, 11.973], [5.819, 7.053, 10.913], [3.26, 8.761, 5.906], [0.628, 5.693, 10.357], [5.09, 1.649, 5.073], [9.194, 1.832, 6.114], [3.061, 1.637, 9.729], [2.759, 9.022, 11.833], [9.324, 9.931, 8.267], [0.226, 2.339, 15.596], [3.969, 6.852, 8.772], [2.619, 8.9, 7.383], [6.53, 4.688, 8.09], [9.057, 9.034, 12.711], [3.951, 4.066, 12.811], [3.077, 2.262, 8.216], [6.088, 8.315, 7.035], [6.265, 6.781, 6.545], [0.042, 6.949, 9.518], [8.164, 7.369, 15.309], [3.602, 1.123, 5.558], [1.336, 8.012, 9.431], [8.343, 5.433, 6.245], [1.749, 6.509, 7.746], [9.946, 0.98, 12.9], [-0.18, 4.676, 14.119], [5.746, 3.326, 8.467], [8.91, 0.841, 8.928], [4.944, 7.735, 9.776], [5.972, 8.356, 8.668], [3.092, 10.142, 5.055], [4.138, 3.494, 8.316], [0.462, 1.02, 18.04], [-0.488, 7.44, 21.871], [-0.44, 9.191, 23.826], [0.813, 3.776, 18.126], [0.926, 9.189, 22.351], [0.677, 9.324, 17.077], [3.332, 9.067, 17.053], [6.175, 2.183, 22.37], [-0.383, 3.97, 19.766], [4.764, 0.438, 21.881], [7.319, 1.693, 18.382], [6.083, 2.041, 20.164], [8.767, 3.934, 23.462], [10.137, 6.688, 12.8], [7.619, 9.187, 23.891], [2.045, 2.217, 18.577], [0.819, 2.201, 20.28], [7.286, 3.932, 22.083], [8.874, 2.382, 19.506], [6.175, 5.684, 22.369], [2.362, 9.188, 23.886], [7.621, 5.687, 23.891], [0.926, 2.188, 22.349], [8.769, 5.415, 19.43], [5.191, 7.483, 19.57], [4.033, 6.75, 15.7], [2.748, 0.039, 19.315], [6.178, 9.185, 22.365], [7.784, 1.93, 16.52], [0.421, 9.116, 20.044], [4.805, 2.183, 23.842], [4.759, 3.932, 21.883], [0.925, 5.69, 22.351], [2.041, 7.44, 22.067], [5.848, 5.68, 20.203], [7.289, 7.435, 22.078], [8.765, 7.436, 23.461], [5.171, 3.864, 19.564], [4.197, 4.295, 17.846], [4.761, 7.428, 21.883], [7.62, 2.182, 23.895], [8.767, 0.436, 23.46], [4.806, 5.681, 23.842], [0.913, 0.566, 16.018], [-0.491, 3.938, 21.87], [2.046, 8.749, 18.536], [7.7, 0.328, 14.107], [3.309, 8.264, 13.153], [-0.438, 2.189, 23.827], [4.585, 0.523, 19.809], [0.69, 5.651, 20.308], [3.508, 3.937, 23.464], [4.804, 9.185, 23.832], [9.997, 7.832, 16.439], [8.729, 7.568, 18.086], [2.043, 0.437, 22.065], [6.793, 3.82, 18.376], [3.508, 7.436, 23.464], [3.322, 7.451, 19.312], [5.333, 0.668, 17.881], [9.934, 0.536, 19.679], [2.039, 3.941, 22.067], [-0.439, 5.687, 23.828], [9.983, 7.157, 19.637], [-0.486, 0.443, 21.869], [3.509, 0.436, 23.462], [9.262, 5.397, 16.499], [3.658, 2.439, 19.741], [7.292, 0.435, 22.075], [8.542, 5.628, 14.048], [2.362, 2.188, 23.878], [2.362, 5.69, 23.883], [6.084, 7.508, 15.489], [2.349, 4.647, 15.898], [4.469, 3.957, 14.373], [2.54, 4.831, 12.73], [2.575, -0.177, 15.007], [4.201, 4.884, 16.022], [2.719, 8.225, 15.047], [4.244, 0.267, 16.202], [2.898, 0.136, 11.873], [0.419, 4.224, 15.99], [8.267, -0.0, 18.886], [1.028, 7.255, 15.288], [2.763, 1.479, 16.858], [0.735, 7.127, 18.113], [5.153, 1.541, 15.221], [9.995, 9.871, 15.03], [6.195, 5.388, 16.104], [6.126, 7.26, 17.801], [5.708, 9.303, 20.199], [7.59, 5.71, 17.693], [5.946, 6.881, 13.63], [5.181, 9.292, 15.379], [0.646, 4.937, 12.169], [7.053, 2.088, 14.738], [7.709, 3.862, 14.293]]}, "run_times": ["melt and quench of 2 cells with the learned potential PET-MAD, 64 runs (169 atoms): 3,575 to 5,745 s each on 4 vCPUs (AMD EPYC).", "r²SCAN relaxation, 128 runs (169 atoms): 101 to 1,097 s each on 16 vCPUs (AMD EPYC, Intel Xeon).", "HSE06 single point, 4 runs (169 atoms): 649 to 826 s each on 16 vCPUs (AMD EPYC, Intel Xeon)."]}